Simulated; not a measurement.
{"material": "amorphous La₃₇Ti₃₂Zr₃₁ oxide", "family": "amorphous high-κ oxides", "design": {"base": "Zr", "second": "La", "second_percent": 37, "third": "Ti", "third_percent": 32, "fourth": null, "fourth_percent": 0, "nitrogen": 0}, "nominal_atomic_percent": {"La": 13.14, "O": 64.48, "Ti": 11.37, "Zr": 11.01}, "method": "One cell of this glass, which learned potentials quenched from the melt and DFT then relaxed. One cell's values scatter about the glass's. Springs kept the hot anions from pairing. So fast a quench leaves more disorder than a real glass has, and the composition may really crystallise or unmix. VASP then calculated the cells in r²SCAN+rVV10 at one k-point, without spin. A cell counts as relaxed if no force is over 0.15 eV/Å. A learned potential proposes how the ions follow a strain or a field, and directions in which it slides are pinned. That can leave one cell's modulus a fifth too high. The moduli are Voigt's averages, an upper bound. Neighbours are counted within 1.32 times the cation's usual distance to its three nearest anions, and their means are over the cations. The mean bond length averages each kind of bond's median. The formation energy is from the elements' crystals and molecules, whose runs had their own cutoff and k-meshes, with no correction. The electrons' responses are plain r²SCAN's. The spectrum is of independent electrons on a finer mesh, with the empty bands raised by HSE06's shift. Tauc's line is fitted where α is 30,000 to 200,000 per cm, and no gap is given where it ends well below the cells' lowest transitions. The index is at 633 nm, from ε∞ in a finite field, with that spectrum's dispersion.", "check_against_measurements": {"summary": "Against measurements on dense films and bulk glasses of oxides and oxynitrides, this method's mean error, and its root-mean-square error in a change, were: density 1% low and 5% (45 cases); Young's modulus 18% low and 21% (29 cases); index 1% high and 3% (34 cases); dielectric constant κ 3% low and 37% (76 cases); Tauc gap 13% low and 23% (31 cases, and 1 with no value). Over amorphous materials of all sorts, they were 1% high and 2% for 50 bond lengths, and 1% high and 13% for 53 coordination numbers. No formation energy or thermal conductivity was compared.", "properties": {"density": {"bar": "met", "least_change_taken_as_resolved": "12%"}, "Young's modulus": {"bar": "missed, with an error in a change of 21% (23% among films), against a bar of 11% and 64% for predicting no change", "least_change_taken_as_resolved": "26%"}, "refractive index": {"bar": "missed, with an error in a change of 4.1% among films, against a bar of 3.5% and 19% for predicting no change", "least_change_taken_as_resolved": "7%"}, "dielectric constant κ": {"bar": "missed, with an error in a change of 37% (45% among films), against a bar of 15% and 90% for predicting no change", "least_change_taken_as_resolved": "57%"}, "Tauc gap": {"bar": "missed, with an error in a change of 23%, against a bar of 9% and 39% for predicting no change", "least_change_taken_as_resolved": "26%"}, "mean bond length": {"bar": "missed, with an error in a change of 2.7% among films, against a bar of 2% and 22% for predicting no change", "least_change_taken_as_resolved": "4%"}, "mean coordination number": {"bar": "missed, with an error in a change of 13% (15% among films), against a bar of 10% and 69% for predicting no change", "least_change_taken_as_resolved": "17%"}}}, "known_limit": "In the comparison with measurements, five of nine films with much La or Zr had a calculated κ of 1.6 to 1.8 times the measured one, though two of LaLuO₃ had a third too little. So a rise in κ that comes from adding either may not be real.", "atoms_in_the_cell": {"La": 12, "O": 62, "Ti": 11, "Zr": 11}, "density_g_per_cm3": 5.307, "youngs_modulus_gpa": 99.013, "mean_coordination": 6.206, "mean_bond_length_angstrom": 2.197, "formation_energy_ev_per_atom": -3.638, "static_dielectric_constant": 23.242, "refractive_index": 2.154, "tauc_gap_ev": 4.677, "bulk_modulus_gpa": 85.141, "shear_modulus_gpa": 37.902, "electronic_dielectric_constant": 4.463, "hse06_gap_between_levels_at_gamma_ev": 4.25, "failures": [], "structure_from_the_learned_potential": {"cubic_cell_side_angstrom": 10.929, "positions_angstrom": {"La": [[6.516, 10.766, 1.604], [0.718, 9.921, 5.289], [8.214, 1.578, 4.731], [3.351, 8.451, 7.953], [1.028, 1.218, 8.625], [8.58, 7.029, 0.998], [2.774, 2.93, 1.489], [10.506, 6.864, 8.028], [5.218, 4.476, 3.62], [10.072, 0.49, 1.236], [1.071, 8.474, 0.171], [8.428, 3.128, 8.477]], "O": [[5.851, 5.749, 1.308], [4.353, 4.126, 10.487], [8.722, 3.869, 6.139], [1.887, 8.391, 3.498], [5.027, 9.679, 9.226], [5.623, 0.793, 10.603], [10.248, 7.903, 4.572], [1.083, 10.221, 1.73], [6.175, 8.479, 0.64], [0.474, 5.041, 6.853], [6.704, 10.366, 6.905], [10.802, 10.6, 10.053], [3.206, 1.753, 9.498], [2.212, 5.989, 4.687], [1.705, 7.05, 9.228], [2.379, 0.223, 3.97], [10.242, 5.12, 4.303], [4.571, 6.878, 9.961], [10.807, 7.087, 1.685], [1.999, 0.599, 6.605], [7.312, 3.809, 10.788], [2.809, 6.52, 1.037], [2.287, 10.081, 9.267], [8.616, 9.319, 1.967], [6.975, 10.558, 3.903], [1.454, 4.189, 10.719], [0.439, 2.415, 1.684], [10.448, 2.351, 7.224], [9.846, 5.046, 9.599], [7.497, 9.047, 8.975], [1.162, 4.693, 2.614], [10.247, 2.513, 4.284], [5.904, 4.72, 8.408], [6.392, 5.278, 5.501], [3.531, 0.664, 1.459], [3.382, 9.143, 0.699], [8.129, 10.736, 10.678], [4.058, 6.278, 6.459], [5.978, 7.622, 7.72], [1.803, 8.175, 6.329], [4.537, 6.651, 3.407], [4.366, 9.156, 3.04], [9.488, 9.074, 7.442], [3.485, 2.96, 3.643], [8.062, 6.878, 3.327], [6.194, 2.048, 8.241], [4.328, 9.118, 5.835], [9.446, 4.316, 1.488], [8.634, 0.627, 8.378], [5.815, 2.874, 1.944], [5.024, 0.882, 5.232], [9.583, 10.653, 4.456], [8.213, 1.633, 2.216], [7.193, 6.516, 9.992], [8.35, 6.667, 6.813], [9.838, 8.162, 10.025], [10.103, 2.411, 10.146], [1.573, 3.163, 5.52], [3.986, 3.219, 6.531], [2.904, 4.587, 8.342], [7.631, 4.012, 3.5], [7.129, 8.481, 5.332]], "Ti": [[6.098, 7.993, 9.76], [2.793, 10.183, 2.469], [7.712, 8.481, 7.083], [5.757, 5.943, 7.051], [10.656, 3.705, 2.854], [7.519, 3.273, 1.766], [9.278, 9.905, 9.327], [5.769, 10.162, 5.358], [6.032, 5.086, 10.552], [10.641, 3.534, 5.912], [10.552, 3.976, 10.847]], "Zr": [[2.444, 4.782, 6.35], [4.494, 7.521, 1.556], [3.402, 7.725, 4.676], [4.449, 3.091, 8.54], [2.797, 5.604, 10.134], [3.765, 10.841, 10.421], [3.135, 1.683, 5.245], [8.572, 8.944, 3.901], [0.6, 6.643, 3.492], [8.35, 5.661, 4.912], [6.701, 0.194, 8.962]]}}, "structure_relaxed_by_dft": {"cubic_cell_side_angstrom": 10.944, "positions_angstrom": {"La": [[6.508, 10.754, 1.628], [0.736, 9.933, 5.246], [8.212, 1.598, 4.747], [3.347, 8.474, 7.956], [1.017, 1.191, 8.628], [8.584, 7.051, 1.008], [2.799, 2.955, 1.496], [10.506, 6.864, 8.053], [5.213, 4.501, 3.658], [10.072, 0.496, 1.235], [1.066, 8.499, 0.164], [8.458, 3.105, 8.489]], "O": [[5.855, 5.762, 1.302], [4.348, 4.134, 10.498], [8.721, 3.842, 6.134], [1.917, 8.389, 3.477], [5.035, 9.689, 9.231], [5.626, 0.779, 10.636], [10.296, 7.94, 4.541], [1.048, 10.218, 1.779], [6.185, 8.49, 0.635], [0.47, 5.07, 6.83], [6.727, 10.373, 6.938], [10.807, 10.59, 10.087], [3.198, 1.755, 9.498], [2.248, 5.983, 4.669], [1.701, 7.064, 9.23], [2.424, 0.225, 3.972], [10.265, 5.125, 4.301], [4.565, 6.899, 9.948], [10.824, 7.076, 1.675], [1.989, 0.595, 6.606], [7.318, 3.808, 10.821], [2.815, 6.52, 1.032], [2.284, 10.092, 9.281], [8.627, 9.345, 1.981], [6.988, 10.584, 3.931], [1.445, 4.203, 10.727], [0.46, 2.406, 1.701], [10.475, 2.385, 7.263], [9.843, 5.022, 9.587], [7.513, 9.039, 8.991], [1.184, 4.699, 2.615], [10.264, 2.522, 4.286], [5.904, 4.722, 8.435], [6.402, 5.307, 5.528], [3.481, 0.679, 1.43], [3.378, 9.164, 0.7], [8.129, 10.731, 10.683], [4.05, 6.307, 6.476], [6.013, 7.618, 7.72], [1.829, 8.177, 6.295], [4.562, 6.675, 3.403], [4.384, 9.188, 3.021], [9.506, 9.091, 7.47], [3.489, 2.97, 3.666], [8.085, 6.899, 3.351], [6.201, 2.039, 8.274], [4.363, 9.122, 5.845], [9.465, 4.311, 1.494], [8.655, 0.628, 8.39], [5.773, 2.91, 1.961], [5.051, 0.904, 5.288], [9.593, 10.676, 4.49], [8.173, 1.63, 2.202], [7.199, 6.52, 10.012], [8.41, 6.693, 6.788], [9.844, 8.16, 10.048], [10.126, 2.394, 10.181], [1.568, 3.157, 5.543], [4.005, 3.242, 6.524], [2.914, 4.6, 8.339], [7.619, 4.014, 3.519], [7.142, 8.509, 5.347]], "Ti": [[6.098, 8.001, 9.773], [2.786, 10.194, 2.459], [7.724, 8.487, 7.09], [5.738, 5.943, 7.072], [10.692, 3.702, 2.85], [7.486, 3.279, 1.78], [9.287, 9.899, 9.342], [5.787, 10.194, 5.389], [6.046, 5.087, 10.565], [10.66, 3.546, 5.923], [10.561, 3.98, 10.859]], "Zr": [[2.446, 4.797, 6.346], [4.495, 7.532, 1.548], [3.42, 7.74, 4.685], [4.456, 3.102, 8.543], [2.795, 5.612, 10.134], [3.767, 10.87, 10.424], [3.145, 1.689, 5.259], [8.593, 8.966, 3.92], [0.624, 6.649, 3.477], [8.361, 5.65, 4.913], [6.722, 0.185, 8.99]]}}, "run_times": ["melt and quench on the learned potential PET-MAD-S 1.6 (with VASP's single points, to correct its pressure), 5 runs (96 to 101 atoms): 6,958 to 16,241 s each on 4 vCPUs (AMD EPYC, Intel Xeon).", "r²SCAN+rVV10 relaxation in VASP, 6 runs (96 to 104 atoms): 501 to 1,506 s each on 16 vCPUs (AMD EPYC, Intel Xeon).", "r²SCAN response to a field in VASP, 4 runs (96 to 101 atoms): 1,598 to 4,299 s each on 16 vCPUs (AMD EPYC, Intel Xeon).", "r²SCAN+rVV10 force constants in VASP, 4 runs (96 to 101 atoms): 856 to 1,451 s each on 16 vCPUs (AMD EPYC, Intel Xeon).", "r²SCAN+rVV10 elastic constants in VASP, 6 runs (96 to 104 atoms): 1,301 to 3,668 s each on 16 vCPUs (AMD EPYC, Intel Xeon).", "HSE06 levels in VASP, 4 runs (96 to 101 atoms): 364 to 692 s each on 16 vCPUs (AMD EPYC).", "r²SCAN optical spectrum in VASP, 4 runs (96 to 101 atoms): 803 to 1,311 s each on 16 vCPUs (AMD EPYC, Intel Xeon).", "melt and quench on the learned potential PET-MAD-S 1.6 (104 atoms): 4,754 s on 4 vCPUs (Intel Xeon)."]}